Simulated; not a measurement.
{"formula": "AuSnAs", "space_group": "C2", "property": "surface energy and work function", "of": {"face": "(1 1 0)", "terminations": ["half a plane of Sn, with As at 1.20 Å beneath it as cut", "half a plane of Sn, with Au at 0.82 Å beneath it as cut"]}, "method": {"name": "r²SCAN+rVV10 on a slab", "program": "dft", "known_error": "In our r²SCAN tests, work functions were 0.2 eV too low on average and up to 0.7 (37 faces of 16 crystals), and five elements' mean surface energies within 21% of measurement; compounds' are untested."}, "notes": ["The surface stress is rough: in our test on one face of a metal, it went from 0.8 to 1.9 N/m with the mesh and the thickness.", "The cut leaves half of one plane on each side, and a face that ends in a whole plane can have very different values.", "The slab's two sides differ, so its energy and stress are their means, and any pair of numbers is in the order of the terminations.", "The slab is bare and stoichiometric. A learned potential (PET-OMat) chose its cut and starting positions, from which r²SCAN+rVV10 relaxed it, with its middle held. A reconstruction may have been missed, and no other thickness was tried.", "The values leave out spin–orbit coupling."], "caution": "Some of these results are doubtful; see the notes after them.", "structure": {"cell": {"a": 7.598, "b": 6.555, "c": 6.638, "beta": 117.62}, "sites": [["Au", "4c", 0.2458, 0, 0.2641], ["Sn", "4c", 0.2072, 0.3724, 0.087], ["As", "4c", 0.1818, 0.142, 0.5786]], "relaxed_in": "r²SCAN+rVV10", "starting_structure": "a calculated one, made by putting other elements into a structure from the Materials Project or the Crystallography Open Database and relaxing it with the learned potential PET-OMat", "slab": {"atoms": 36, "thickness_A": 14.1, "surface_cell": {"a": 6.64, "b": 9.9, "gamma": 108.3}}}, "values": {"mean_surface_energy_J_per_m2": 0.91, "work_function_eV": [4.6, 4.55], "mean_tensile_surface_stress_averaged_over_directions_N_per_m": 0.4, "outer_atoms_move_out_from_slab_middle_A": [{"Sn": -0.8}, {"Sn": -0.51}]}, "ground_state": {"method": "r²SCAN+rVV10", "program": "dft", "energy_above_hull_meV_per_atom": 24, "magnetic_order": "none"}, "notes_on_the_results": {"notes": ["Relaxing forms new Au–Sn bonds of 2.73 Å in place of severed ones.", "It moves Au atoms by up to 1.6 Å, so the values are of a face that has rearranged, and may no longer end as it was cut.", "The cut breaks 3.2 Au–As (2.52 Å), 3.2 Au–Sn (2.65 to 2.67 Å), 1.6 Sn–As (2.65 Å) and 1.6 Sn–Sn (2.81 Å) bonds per nm², for the two new faces together.", "Another cut of this face gives 0.88 J/m², as the mean of its two sides.", "The remaining notes are on the crystal's structure and ground state.", "The crystal lies 24 meV per atom above another structure of this formula, one from our own calculations in space group P2_13.", "The ground state's bands, in r²SCAN+rVV10, touch or overlap only slightly, and that functional can close a real gap."]}, "run_times": {"this_property": ["The learned potential PET-OMat, first guess at the structure, which DFT may not use (6 atoms): 7 s on 4 vCPUs (AMD EPYC).", "The learned potential PET-OMat, screening and relaxations of candidate slabs, 3 runs (at most 128 atoms): from 56 s (1 face) to 6.0 min (14 faces) on 16 vCPUs (AMD EPYC), summing to 8.2 min.", "r²SCAN+rVV10 relaxation in a fixed cell, 4 runs (cell with vacuum): from 41 s (18 atoms, 64 k-points, 6 steps) to 2.4 min (36 atoms, 24 k-points, 9 steps) on 16 vCPUs (AMD EPYC), summing to 6.0 min.", "r²SCAN+rVV10 single point, 8 runs: from 22 s (6 atoms, 1,452 k-points) to 1.9 min (36 atoms, 54 k-points, cell with vacuum) on 16 vCPUs (AMD EPYC), summing to 7.3 min.", "Together these used 5.8 vCPU-hours.", "These runs were for 4 cuts of its faces together."]}}